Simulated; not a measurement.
{"formula": "TbMoO4Cl", "space_group": "C2/m", "property": "electric field gradients and quadrupole couplings", "method": {"name": "r²SCAN", "program": "our DFT code", "known_error": "In our tests on 74 crystals, 83 quadrupole couplings of various elements lay typically 10% from the measured ones, and within 25% four times in five, though small ones can be far off."}, "notes": ["The gradients are for atoms at rest. Vzz is the tensor's principal value of largest size. A coupling is the size of eQVzz/h, for the isotope's tabulated quadrupole moment Q (Stone, IAEA, INDC(NDS)-0833, 2021). A site's number counts its element's sites in the structure's order.", "Any hyperfine field from the 4f moments of Tb is left out.", "The remaining notes are on the crystal's structure and ground state.", "Tb is calculated as trivalent, with its 4f electrons held in the core, so their moment and levels are left out. Its PAW file is pslibrary's, regenerated with an added f projector that was set by agreement with VASP.", "Tb's filled 4f level can really lie above the anions' bands, and narrow the gap greatly.", "The gap in r²SCAN is usually too narrow, unless a real 4f level lies inside it."], "caution": "Some of these results are doubtful; see the notes after them.", "structure": {"cell": {"a": 10.259, "b": 7.26, "c": 6.842, "beta": 107.14}, "sites": [["Tb", "4i", 0.2229, 0, 0.1109], ["Mo", "4i", 0.3626, 0, 0.7317], ["O", "4i", 0.2951, 0, 0.4667], ["O", "4i", 0.4592, 0, 0.2017], ["O", "8j", 0.199, 0.3114, 0.1525], ["Cl", "4i", 0.0095, 0, 0.7632]], "relaxed_in": "r²SCAN", "starting_structure": "a calculated one from the Materials Project"}, "values": {"sites": {"Tb": {"Vzz_1e21_V_per_m2": null}, "Mo": {"Vzz_1e21_V_per_m2": 7.87, "asymmetry": 0.12, "isotope": "95Mo", "quadrupole_coupling_size_MHz": 4.19, "highest_NQR_line_MHz": 1.25}, "O1": {"Vzz_1e21_V_per_m2": -2.58, "asymmetry": 0.88, "isotope": "17O", "quadrupole_coupling_size_MHz": 1.59, "highest_NQR_line_MHz": 0.43}, "O2": {"Vzz_1e21_V_per_m2": 2.69, "asymmetry": 0.95, "isotope": "17O", "quadrupole_coupling_size_MHz": 1.66, "highest_NQR_line_MHz": 0.444}, "O3": {"Vzz_1e21_V_per_m2": -3.28, "asymmetry": 0.82, "isotope": "17O", "quadrupole_coupling_size_MHz": 2.03, "highest_NQR_line_MHz": 0.554}, "Cl": {"Vzz_1e21_V_per_m2": 3.81, "asymmetry": 0.44, "Vzz_axis": "at 38° to its shortest bond (to Tb)", "isotope": "35Cl", "quadrupole_coupling_size_MHz": 7.52, "highest_NQR_line_MHz": 3.88}}}, "ground_state": {"method": "r²SCAN", "program": "our DFT code", "energy_above_hull_meV_per_atom": 0, "magnetic_order_without_4f_moments": "none"}, "notes_on_the_results": {"notes": ["In 10²¹ V/m², Vzz comes out as +7.33 (asymmetry 0.58) at Tb. That isn't given as a value, since the 4f electrons are frozen as a round shell, which leaves out their own gradient.", "By Löwdin's projections, Cl's p orbital along the axis of Vzz holds 1.77 electrons, and the two across it 1.87 each on average. These counts move charge from anions to cations, so they compare only between sites with like neighbours, and to about 0.03 electron. In our tests an imbalance of under 0.2 electron followed the gradient poorly.", "Where the asymmetry is near 1, Vzz's sign and axis say little."]}, "run_times": {"this_property": ["Our DFT code, r²SCAN single point with electric field gradients (14 atoms, 180 k-points): 7 s on 16 vCPUs (AMD EPYC).", "Our DFT code, r²SCAN single point (14 atoms, 180 k-points): 9 s on 16 vCPUs (AMD EPYC).", "Together these used 4.3 vCPU-minutes."]}}